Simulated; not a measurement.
{"formula": "CuFeF6", "space_group": "R-3", "property": "lattice thermal conductivity", "of": {"temperature_K": 600}, "method": {"name": "the phonons' Boltzmann equation with three-phonon, four-phonon and isotope scattering but none by spins, and wave-like tunnelling between branches, on forces from r²SCAN+U", "program": "The DFT code, phono3py 4.13 and FourPhonon 1.3, with our own scripts for the force constants", "known_error": "In our test of r²SCAN near 300 K on 7 crystals with such strongly damped phonons, it was typically a factor of 1.4 from the measured value, and mostly too low. None of those was a metal or a magnet, or held hydrogen."}, "notes": ["The crystal is taken as perfectly ordered, and any mixing of its elements on one kind of site, as in a solid solution, would usually lower the conductivity, and greatly if their masses differ widely.", "The conductivity is a mean over directions, for the perfect lattice as it is at 0 K, whether or not that survives to this temperature.", "The force constants were fitted to the forces in 170 randomly displaced supercells, with Born charges found by perturbation theory with PBEsol+U, on the crystal as relaxed in that, with a U of 7 eV on Cu and 3.5 eV on Fe.", "The forces are those of the ferrimagnetic state that was calculated, at 0 K. Heat that the spins carry is left out, and so is their scattering of phonons. That scattering would lower the lattice's part, above all where the spins are disordered. In our test at 300 K, MnF₂, MnO and MnTe, and NiO and Fe₂O₃ with a U, came out at 0.7 to 1.4 times their measured conductivities, but Cr₂O₃ at 3.4 times.", "The strongest bonds set the cubic forces' share, which says little of a loosely held atom.", "The carriers' medians are weighted by the heat that each mode carries, and that of the free path needn't be the product of the other two. These medians follow whichever modes still carry the heat, so more scattering can raise them.", "Branches are counted from the lowest at each wavevector.", "The phonons' mesh has 1,089 wavevectors, and a listed mode's share of the heat is that of all its equivalent wavevectors together. The modes nearest Γ also stand for the longer waves that the mesh misses, so their shares, and those of the lowest frequencies, depend on the mesh.", "Tunnelling between branches is in the conductivity, and is left out of the shares of the heat and of the medians.", "The heat capacity and the diffusivity too are the vibrations' alone.", "Wavevectors q are in the reciprocal axes of the conventional cell.", "The remaining notes are on the crystal's structure and ground state.", "r²SCAN+U can choose the wrong magnetic order, or give one to a crystal that really has none."], "caution": "Some of these results are doubtful; see the notes after them.", "values": {"conductivity_W_per_m_K": 4.6, "conductivity_by_axis_W_per_m_K": {"a": 4.0, "b": 4.0, "c": 5.9}, "isotopically_pure_conductivity_W_per_m_K": 4.7, "conductivity_in_100_nm_grains_W_per_m_K": 4.1, "conductivity_by_axis_within_one_100_nm_grain_W_per_m_K": {"a": 3.6, "b": 3.6, "c": 5.0}, "frequency_below_which_heat_is_carried_in_100_nm_grains_cm-1": {"50%": 93, "90%": 324}, "percent_of_heat_by_the_lowest_three_branches_in_100_nm_grains": 71, "lattice_thermal_diffusivity_mm2_per_s": 1.4, "isochoric_heat_capacity_MJ_per_m3_K": 3.3, "heat_carriers": {"median_free_path_nm": 7.6, "median_speed_km_per_s": 3.1, "median_lifetime_ps": 2.4, "percent_of_heat_capacity_that_carries_half_the_heat": 2.6}, "frequency_below_which_heat_is_carried_cm-1": {"50%": 85, "90%": 306}, "percent_of_heat_by_frequency_cm-1": {"0 to 50": 26, "50 to 100": 35, "100 to 150": 16, "150 to 200": 6, "200 to 250": 4, "250 to 300": 3, "300 to 350": 4, "350 to 400": 4, "over 400": 3}, "percent_of_heat_by_branch": {"1": 33, "2": 27, "3": 15, "4": 1, "5": 2, "6": 2, "7 to 24": 20}, "modes_that_carry_the_most_heat": [{"branch": 2, "at": "q = (1/11, 0, 0)", "equivalent_wavevectors": 6, "frequency_cm-1": 24, "speed_km_per_s": 3.9, "lifetime_ps": 22, "percent_of_heat": 3.3}, {"branch": 1, "at": "q = (1/11, 0, 0)", "equivalent_wavevectors": 6, "frequency_cm-1": 22, "speed_km_per_s": 4.1, "lifetime_ps": 20, "percent_of_heat": 3.2}, {"branch": 2, "at": "q = (0, 1/11, 1/3)", "equivalent_wavevectors": 6, "frequency_cm-1": 34, "speed_km_per_s": 3.8, "lifetime_ps": 18, "percent_of_heat": 2.6}, {"branch": 3, "at": "q = (1/11, 0, 0)", "equivalent_wavevectors": 6, "frequency_cm-1": 34, "speed_km_per_s": 5.6, "lifetime_ps": 7.5, "percent_of_heat": 2.2}, {"branch": 3, "at": "q = (0, 0, 1/3)", "equivalent_wavevectors": 2, "frequency_cm-1": 45, "speed_km_per_s": 5.3, "lifetime_ps": 13, "percent_of_heat": 1.6}, {"branch": 1, "at": "q = (0, 1/11, 1/3)", "equivalent_wavevectors": 6, "frequency_cm-1": 29, "speed_km_per_s": 2.9, "lifetime_ps": 16, "percent_of_heat": 1.3}, {"branch": 1, "at": "q = (1/11, 0, 1/3)", "equivalent_wavevectors": 6, "frequency_cm-1": 27, "speed_km_per_s": 2.5, "lifetime_ps": 21, "percent_of_heat": 1.3}, {"branch": 3, "at": "q = (1/11, 0, 1/3)", "equivalent_wavevectors": 6, "frequency_cm-1": 56, "speed_km_per_s": 4.9, "lifetime_ps": 4.6, "percent_of_heat": 1.1}], "heat_capacity_weighted_anharmonic_linewidth_percent_of_frequency": 4.1, "cubic_forces_at_classical_thermal_displacements_percent_of_harmonic": 27, "four_phonon_percent_of_heat_carrying_phonons_scattering": 14, "tunnelling_percent_of_conductivity": 12}, "structure": {"cell": {"a": 4.998, "c": 13.205}, "sites": [["Cu", "3a", 0, 0, 0], ["Fe", "3b", 0, 0, 0.5], ["F", "18f", 0.0036, 0.3873, 0.7494]], "relaxed_in": "r²SCAN+U (U = 2.5 eV on Fe)", "starting_structure": "a calculated one from the Alexandria database"}, "ground_state": {"method": "r²SCAN+U", "program": "dft", "energy_above_hull_meV_per_atom": 0, "magnetic_order": "ferrimagnetic"}, "notes_on_the_results": {"notes": ["The conductivity would be 16% higher without four-phonon scattering, and 2% lower in the relaxation-time approximation.", "Our own correction for the longest sound waves, which phono3py's mesh samples poorly, gives 7% of the conductivity.", "The grains' walls are taken to scatter every phonon. The conductivity in grains includes 0.55 W/(m K) of tunnelling, which was calculated again with the walls' scattering added to the modes' widths. The values by axis within one grain include tunnelling.", "Tunnelling isn't calculated again for the mean values without four-phonon scattering and with one isotope of each element, but is held at 0.55 W/(m K).", "By the fitted force constants, the lowest optical mode at Γ is 128 cm⁻¹, with 100% of its kinetic energy on F; and the lowest mode of the waves that double the cell, at q = (0, 1/2, 1), is 83 cm⁻¹, with 42% of its kinetic energy on F, 32% on Cu and 26% on Fe. A mode can be low because its atoms are heavy, so these shares needn't show which atom is held most loosely.", "At 600 K its phonons are strongly damped. Heat then also shifts their frequencies, which is left out, and can change the value by a third or more.", "A separate calculation of its harmonic spectrum, by frozen waves, found no imaginary mode at its own wavevectors.", "The remaining notes are on the crystal's structure and ground state.", "The crystal has moments on Cu, which has no U, and in our tests on such compounds the gap in r²SCAN+U was typically a third of HSE06's."]}, "run_times": {"this_property": ["Drawing of randomly displaced supercells: 2 s on 4 vCPUs (AMD EPYC).", "r²SCAN+U single point, 174 runs (spin-polarised): from 7 s (24 atoms, 24 k-points) to 56 s (40 atoms, 50 k-points) on 16 vCPUs, summing to 45 min.", "PBEsol+U single point, 3 runs (8 atoms, spin-polarised): from 5 s (98 k-points) to 13 s (8×8×8 k-mesh) on 4 vCPUs (AMD EPYC), summing to 28 s.", "PBEsol+U relaxation, 2 runs (8 atoms, spin-polarised): 11 s (98 k-points, 6 steps) and 11 s (6×6×6 k-mesh, 2 steps) on 4 vCPUs (AMD EPYC).", "PBEsol+U single point with band energies (8 atoms, 432 k-points, bands at 250 k-points, spin-polarised): 9 s on 16 vCPUs (AMD EPYC).", "PBEsol+U single point with band energies, 2 runs (8 atoms, 432 k-points, spin-polarised): 11 s (bands at 15 k-points) and 15 s (bands at 57 k-points) on 4 vCPUs (AMD EPYC).", "PBEsol+U DFPT permittivity and Born charges with their ground state (8 atoms, 6×6×6 k-mesh, further k-points of its own for the field's response, spin-polarised): 42 s on 16 vCPUs (AMD EPYC).", "phono3py and FourPhonon, phonon Boltzmann transport with three-phonon scattering and randomly sampled four-phonon processes, after a fit of force constants to given forces (8 atoms, 1,089 three-phonon q-points): 5.5 min on 16 vCPUs (AMD EPYC).", "Together these used 14 vCPU-hours."]}}